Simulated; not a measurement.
{"material": "amorphous Mg₀.₈Ti₀.₂O₁.₂ on GaN", "family": "amorphous insulators on GaN and silicon carbide", "design": {"channel": "GaN", "host": "Mg", "guest": "Ti", "share": 0.2, "nitrogen": 0}, "what": "one cell of amorphous Mg₀.₈Ti₀.₂O₁.₂", "formula": "Mg44Ti11O66", "method": "Quenched from the melt with the learned potential PET-MAD, which also gave the vibrations, and relaxed with its cell in r²SCAN (our DFT code). The gap with vibrations is from one snapshot, so its difference from the gap at rest is noisy. A gap is at Γ. It passes over one filled level for every 20 anions, and up to as many empty ones that are spread over fewer than ten atoms. The optical permittivity is from r²SCAN in VASP.", "check_against_measurements": {"summary": "Barriers for holes were compared with 18 photoemission values from three groups, mostly of simple oxides on GaN. A change of insulator within one group's values was 0.63 eV off, against 1.03 eV for predicting no change, but among the metal oxides alone it was hardly better than predicting no change. Barriers for electrons failed the same check (1.6 eV off, no better than no change), and oxynitrides, the interface's own dipole and the other properties are unchecked.", "properties": {"barrier for holes": {"bar": "missed, with an error in a change of 0.63 eV, where 0.5 was allowed and predicting no change gives 1.03", "least_change_taken_as_resolved": "0.65 eV"}}, "failed": {"barrier for electrons": "an error in a change of 1.63 eV, against a bar of 0.50 and 1.60 for predicting no change"}}, "known_limit": "Against 12 measured cases on GaN and SiC, ten of this method's conduction edges were within about 0.8 eV, as often high as low. MgO's was about 3 eV too low, and that of an oxide of Al and Ti 1.5 eV too high. So a change in the barrier for electrons between insulators was no better than predicting none.", "caveats": ["By our own rule, a cell is partly crystallised if its cations' strongest Bragg peak is over half a perfect crystal's. Glassy ones have 0.15 to 0.4 of it, and some lie between.", "The hybrid's gaps of these glasses can miss those of real films by about 2 eV either way. Silica's is 9.9 eV against a measured 8.9 (Afanas'ev and Stesmans, 2000), and MgO's barriers on GaN are 2.3 eV for holes and 0.1 for electrons, against a measured 1.2 and 2.8 (Supardan and colleagues, 2019)."], "quench_ps": 14.4, "partly_crystallised": false, "density_g_cm3": 3.135, "optical_permittivity_zz": 3.269, "gap_ev": {"r2scan": 3.838, "hse06": 5.06, "dielectric_dependent_pbe0": 6.374, "dielectric_dependent_pbe0_with_vibrations": 6.16}, "cations": {"Mg": {"anions_around": 4.773, "median_bond_angstrom": 2.035}, "Ti": {"anions_around": 4.909, "median_bond_angstrom": 1.882}}, "largest_force_left_ev_angstrom": 0.015, "structure_from_learned_potential": {"lattice_angstrom": [[11.238, 0.0, 0.0], [0.0, 11.238, 0.0], [0.0, 0.0, 11.238]], "sites_fractional": [["Mg", 0.988, 0.0135, 0.2075], ["Mg", 0.2517, 0.3424, 0.1826], ["O", 0.7475, 0.5362, 0.947], ["Mg", 0.3914, 0.7983, 0.4274], ["O", 0.3097, 0.1709, 0.1224], ["O", 0.8935, 0.8795, 0.1523], ["O", 0.6695, 0.7792, 0.8675], ["Mg", 0.9291, 0.9421, 0.515], ["Mg", 0.1585, 0.1728, 0.0212], ["O", 0.9234, 0.8337, 0.884], ["Mg", 0.5165, 0.6739, 0.8616], ["O", 0.6217, 0.9436, 0.0451], ["Mg", 0.3541, 0.616, 0.2642], ["O", 0.6858, 0.9834, 0.3668], ["O", 0.4277, 0.7504, 0.7149], ["O", 0.228, 0.7998, 0.5054], ["Mg", 0.0553, 0.222, 0.6281], ["Ti", 0.9084, 0.4918, 0.9782], ["O", 0.5826, 0.0064, 0.7812], ["Mg", 0.2316, 0.9122, 0.9054], ["O", 0.3253, 0.0636, 0.371], ["O", 0.38, 0.1899, 0.8378], ["O", 0.9658, 0.0519, 0.3816], ["O", 0.8192, 0.4325, 0.6387], ["Ti", 0.6808, 0.9375, 0.894], ["Mg", 0.396, 0.5429, 0.0413], ["O", 0.9575, 0.4084, 0.8459], ["O", 0.3912, 0.4448, 0.2107], ["Mg", 0.7993, 0.1285, 0.3463], ["O", 0.3243, 0.922, 0.057], ["O", 0.5525, 0.257, 0.0808], ["Mg", 0.1906, 0.9205, 0.6272], ["Mg", 0.8672, 0.3618, 0.4894], ["Ti", 0.5948, 0.256, 0.4991], ["O", 0.0391, 0.3702, 0.5412], ["Mg", 0.984, 0.5056, 0.6681], ["O", 0.5119, 0.6775, 0.0426], ["O", 0.2534, 0.6305, 0.1159], ["Mg", 0.3266, 0.179, 0.4991], ["Mg", 0.5229, 0.1647, 0.7468], ["O", 0.6879, 0.7458, 0.2326], ["O", 0.4705, 0.6324, 0.4108], ["O", 0.7546, 0.2136, 0.4942], ["Mg", 0.8346, 0.1622, 0.0256], ["O", 0.8881, 0.6437, 0.1025], ["Mg", 0.5967, 0.1019, 0.1336], ["O", 0.4862, 0.9989, 0.2175], ["Mg", 0.1919, 0.6705, 0.955], ["O", 0.1839, 0.7709, 0.7961], ["O", 0.1115, 0.8112, 0.0278], ["O", 0.7678, 0.1001, 0.1746], ["O", 0.0675, 0.7164, 0.2783], ["Ti", 0.1349, 0.6831, 0.4278], ["Mg", 0.2341, 0.4142, 0.6367], ["O", 0.0973, 0.4308, 0.2331], ["Mg", 0.5081, 0.0357, 0.3884], ["O", 0.1595, 0.9791, 0.2271], ["O", 0.358, 0.7948, 0.2611], ["O", 0.6696, 0.7079, 0.5289], ["Mg", 0.8105, 0.4528, 0.2409], ["Mg", 0.7243, 0.9177, 0.2003], ["Mg", 0.8435, 0.6525, 0.5278], ["Mg", 0.3961, 0.4814, 0.4634], ["O", 0.187, 0.1057, 0.5855], ["Mg", 0.5203, 0.6452, 0.6016], ["Mg", 0.3969, 0.2782, 0.9875], ["O", 0.2226, 0.3392, 0.0038], ["O", 0.1353, 0.2355, 0.3057], ["Ti", 0.9523, 0.7873, 0.0315], ["O", 0.2349, 0.5605, 0.3925], ["O", 0.4978, 0.4258, 0.9444], ["O", 0.3615, 0.543, 0.6248], ["O", 0.1776, 0.2847, 0.7434], ["O", 0.0027, 0.1654, 0.1032], ["O", 0.9073, 0.3923, 0.1043], ["O", 0.9146, 0.1656, 0.7099], ["O", 0.7688, 0.9573, 0.6025], ["O", 0.5641, 0.4138, 0.5077], ["O", 0.8079, 0.5633, 0.3698], ["Ti", 0.2469, 0.1326, 0.7673], ["Mg", 0.0105, 0.7657, 0.7442], ["O", 0.558, 0.2188, 0.345], ["Mg", 0.1446, 0.0737, 0.3805], ["Mg", 0.6417, 0.6376, 0.3655], ["Mg", 0.4689, 0.9154, 0.6807], ["O", 0.8794, 0.3063, 0.3192], ["O", 0.8911, 0.654, 0.7029], ["Mg", 0.5325, 0.349, 0.2305], ["Mg", 0.954, 0.0119, 0.7984], ["O", 0.6562, 0.4616, 0.1615], ["O", 0.3376, 0.6013, 0.8807], ["O", 0.7504, 0.291, 0.9363], ["O", 0.0239, 0.6223, 0.5176], ["O", 0.85, 0.8103, 0.4338], ["Ti", 0.0055, 0.2914, 0.2195], ["O", 0.0604, 0.5614, 0.9788], ["Ti", 0.3231, 0.0266, 0.1958], ["Ti", 0.6406, 0.3884, 0.0046], ["Mg", 0.7581, 0.1215, 0.6495], ["Mg", 0.2061, 0.8098, 0.1764], ["O", 0.1404, 0.0691, 0.8789], ["O", 0.6011, 0.5753, 0.7399], ["Mg", 0.679, 0.6445, 0.0869], ["O", 0.6551, 0.2602, 0.6993], ["Mg", 0.8288, 0.3099, 0.7751], ["O", 0.4853, 0.1494, 0.5684], ["Mg", 0.1352, 0.4189, 0.8733], ["Mg", 0.8725, 0.7226, 0.2787], ["Mg", 0.7497, 0.6438, 0.7937], ["Mg", 0.4744, 0.8358, 0.1218], ["O", 0.1527, 0.5348, 0.7341], ["O", 0.5143, 0.8961, 0.508], ["O", 0.8103, 0.0399, 0.8991], ["O", 0.2934, 0.3439, 0.4888], ["O", 0.0214, 0.9181, 0.6593], ["Mg", 0.0886, 0.5828, 0.1577], ["Ti", 0.2913, 0.6457, 0.7347], ["O", 0.3132, 0.9789, 0.7396], ["Mg", 0.1469, 0.3972, 0.4055], ["Mg", 0.6484, 0.4336, 0.6648], ["Ti", 0.6948, 0.8717, 0.4901]]}, "structure_after_r2scan": {"lattice_angstrom": [[11.215, -0.11, 0.018], [-0.11, 11.2, 0.165], [0.018, 0.165, 11.186]], "sites_fractional": [["Mg", 0.9851, 0.0057, 0.2075], ["Mg", 0.252, 0.337, 0.1821], ["O", 0.7503, 0.5418, 0.9541], ["Mg", 0.3902, 0.8013, 0.4277], ["O", 0.3134, 0.1689, 0.1228], ["O", 0.8911, 0.8674, 0.1585], ["O", 0.6506, 0.7918, 0.8502], ["Mg", 0.9295, 0.9402, 0.5231], ["Mg", 0.1627, 0.1667, 0.0228], ["O", 0.8852, 0.7828, 0.9046], ["Mg", 0.5122, 0.6712, 0.861], ["O", 0.6248, 0.9412, 0.0426], ["Mg", 0.3529, 0.6201, 0.2633], ["O", 0.6879, 0.9789, 0.3632], ["O", 0.4246, 0.7549, 0.7145], ["O", 0.2266, 0.799, 0.5104], ["Mg", 0.0541, 0.2249, 0.6183], ["Ti", 0.9081, 0.4853, 0.9724], ["O", 0.5981, 0.0239, 0.7782], ["Mg", 0.233, 0.9155, 0.9029], ["O", 0.3276, 0.0582, 0.3713], ["O", 0.379, 0.197, 0.8366], ["O", 0.9669, 0.0488, 0.3821], ["O", 0.822, 0.443, 0.6293], ["Ti", 0.6879, 0.9404, 0.8922], ["Mg", 0.3899, 0.5416, 0.0425], ["O", 0.9575, 0.4069, 0.8408], ["O", 0.3896, 0.4454, 0.2085], ["Mg", 0.8011, 0.1278, 0.3466], ["O", 0.324, 0.923, 0.0528], ["O", 0.553, 0.2566, 0.0815], ["Mg", 0.1912, 0.9115, 0.6392], ["Mg", 0.8686, 0.3839, 0.4763], ["Ti", 0.5957, 0.2606, 0.5005], ["O", 0.0433, 0.3776, 0.5368], ["Mg", 0.9855, 0.5112, 0.6676], ["O", 0.5082, 0.6779, 0.0444], ["O", 0.2503, 0.6344, 0.1146], ["Mg", 0.3294, 0.1782, 0.4945], ["Mg", 0.5227, 0.1756, 0.7483], ["O", 0.6902, 0.735, 0.2384], ["O", 0.4682, 0.637, 0.4084], ["O", 0.7503, 0.2115, 0.4919], ["Mg", 0.8419, 0.1672, 0.024], ["O", 0.8972, 0.6208, 0.1321], ["Mg", 0.6024, 0.1003, 0.1285], ["O", 0.49, 0.9975, 0.2158], ["Mg", 0.1896, 0.673, 0.9532], ["O", 0.1811, 0.7742, 0.7934], ["O", 0.1034, 0.813, 0.0197], ["O", 0.7722, 0.0977, 0.1726], ["O", 0.07, 0.7196, 0.2773], ["Ti", 0.1352, 0.6842, 0.4273], ["Mg", 0.2265, 0.4181, 0.629], ["O", 0.096, 0.4272, 0.2289], ["Mg", 0.5131, 0.0366, 0.3873], ["O", 0.159, 0.9782, 0.2233], ["O", 0.3528, 0.8007, 0.2605], ["O", 0.6698, 0.7016, 0.5279], ["Mg", 0.8226, 0.4621, 0.2299], ["Mg", 0.7243, 0.9106, 0.2008], ["Mg", 0.841, 0.6467, 0.5358], ["Mg", 0.3993, 0.4838, 0.4655], ["O", 0.1873, 0.1068, 0.5873], ["Mg", 0.5185, 0.6532, 0.6057], ["Mg", 0.3971, 0.28, 0.987], ["O", 0.2233, 0.3391, 0.003], ["O", 0.1409, 0.2342, 0.3061], ["Ti", 0.9479, 0.7672, 0.0463], ["O", 0.2327, 0.5613, 0.3925], ["O", 0.4987, 0.4313, 0.9471], ["O", 0.3616, 0.5455, 0.6255], ["O", 0.1736, 0.2856, 0.7404], ["O", 0.0075, 0.1599, 0.1043], ["O", 0.9069, 0.3759, 0.0949], ["O", 0.91, 0.1728, 0.7024], ["O", 0.7666, 0.9552, 0.6005], ["O", 0.5699, 0.4224, 0.4983], ["O", 0.8105, 0.5484, 0.3786], ["Ti", 0.2483, 0.1372, 0.7616], ["Mg", 0.0008, 0.7699, 0.7631], ["O", 0.5518, 0.2186, 0.3489], ["Mg", 0.1459, 0.0694, 0.3769], ["Mg", 0.6411, 0.6215, 0.3733], ["Mg", 0.4765, 0.9229, 0.6846], ["O", 0.8816, 0.3055, 0.3168], ["O", 0.892, 0.6559, 0.7054], ["Mg", 0.5305, 0.3481, 0.2307], ["Mg", 0.9676, 0.0364, 0.7972], ["O", 0.6589, 0.4587, 0.1629], ["O", 0.3331, 0.6014, 0.8805], ["O", 0.747, 0.292, 0.9293], ["O", 0.0207, 0.6226, 0.5147], ["O", 0.8537, 0.8077, 0.4393], ["Ti", 0.0061, 0.2856, 0.2182], ["O", 0.0545, 0.5648, 0.9774], ["Ti", 0.3263, 0.0223, 0.1979], ["Ti", 0.6411, 0.3881, 0.004], ["Mg", 0.7494, 0.1175, 0.6523], ["Mg", 0.2032, 0.8112, 0.1701], ["O", 0.1392, 0.071, 0.8761], ["O", 0.6049, 0.5803, 0.7427], ["Mg", 0.6684, 0.6355, 0.0975], ["O", 0.6546, 0.2712, 0.6921], ["Mg", 0.8254, 0.3149, 0.764], ["O", 0.484, 0.1517, 0.5734], ["Mg", 0.1364, 0.4153, 0.8696], ["Mg", 0.8734, 0.7166, 0.2903], ["Mg", 0.7528, 0.6601, 0.8043], ["Mg", 0.4716, 0.8374, 0.1158], ["O", 0.152, 0.5362, 0.7321], ["O", 0.5166, 0.895, 0.5106], ["O", 0.8291, 0.0321, 0.9047], ["O", 0.2966, 0.344, 0.4885], ["O", 0.0185, 0.9229, 0.6743], ["Mg", 0.0866, 0.582, 0.1614], ["Ti", 0.2888, 0.6475, 0.7314], ["O", 0.3175, 0.9828, 0.7429], ["Mg", 0.1514, 0.3952, 0.3997], ["Mg", 0.652, 0.4465, 0.6574], ["Ti", 0.6962, 0.867, 0.4886]]}, "run_times": ["r²SCAN and HSE06 on the channel's crystal in our DFT code (4 atoms): 11 s on 16 vCPUs (Intel Xeon).", "melt, quench and vibrations of the glass with PET-MAD, 6 runs (121 atoms): 2,128 to 2,316 s each on 4 vCPUs (Intel Xeon).", "r²SCAN relaxation of the glass in our DFT code, 6 runs (121 atoms): 123 to 531 s each on 16 vCPUs (AMD EPYC, Intel Xeon).", "levels of the glass in our DFT code, once with HSE06 and twice with dielectric-dependent PBE0, 6 runs (121 atoms): 325 to 591 s each on 16 vCPUs (AMD EPYC, Intel Xeon).", "melt and quench of the insulator on the channel with PET-MAD, 10 runs (309 atoms): 730 to 3,149 s each on 16 vCPUs (AMD EPYC, Intel Xeon).", "r²SCAN relaxation of the stack in our DFT code, 10 runs (399 atoms): 461 to 1,202 s each on 16 vCPUs (AMD EPYC, Intel Xeon)."]}